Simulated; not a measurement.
{"formula": "MgNb2O6", "space_group": "P4_2/mnm", "property": "vacancy", "of": {"defect": "O vacancy", "charge": 0}, "method": {"name": "r²SCAN supercell, relaxed in a fixed cell", "program": "dft", "known_error": "In 25 pure metals the vacancy's energy was 0.3 eV from the measured one on average and up to 1.1 eV off, and O's in twelve oxides 0.8 eV and up to 1.9; no alloy or metallic compound was checked, and of magnetic compounds only two oxides, whose O vacancies were 0.3 and 0.9 eV too high."}, "notes": ["Only the neutral defect was calculated, though in a crystal with a gap a charged one may cost less.", "An element's sites are numbered in the order in which the structure lists them.", "The remaining notes are on the crystal's structure and ground state.", "The gap in r²SCAN is typically 20 to 30% too narrow, by our tests."], "structure": {"cell": {"a": 4.728, "c": 9.184}, "sites": [["Mg", "2a", 0, 0, 0], ["Nb", "4e", 0, 0, 0.3322], ["O", "4f", 0.3107, 0.3107, 0], ["O", "8j", 0.298, 0.298, 0.3247]], "relaxed_in": "r²SCAN", "starting_structure": "a guess, made by putting other elements into another crystal's structure, and relaxing or resizing it with learned potentials"}, "values": {"formation_energy_with_its_atom_put_in_its_element_eV": null, "element_as": null, "change_of_net_moment_muB": null}, "ground_state": {"method": "r²SCAN", "program": "dft", "energy_above_hull_meV_per_atom": 36, "magnetic_order": "none"}, "notes_on_the_results": {"notes": ["Its energy isn't settled. The crystal itself has a lower form, into which the defect lets it relax. With the atom put back, the supercell of 90 atoms relaxes to 8 meV per atom under the crystal, or 0.70 eV in all. There Nb has moved furthest, by 0.22 Å, and to within 0.1 Å the space group is P2_1/c. In a supercell of 90 atoms that repeats every 10.3 Å, the calculation gave 5.86 eV for the vacancy on O2, against O₂ molecules. That is after 0.21 eV was taken off, by an estimate, for electrons or holes that crowd the bands. The vacancy is set against the supercell relaxed without it, which lies 0.70 eV under the undistorted crystal. The cell's net moment changed by 1.60 μB. A lone vacancy's energy in this crystal may be very different, so nothing here counts as a value. A learned potential (PET-OMat) finds the crystal itself ready to distort, as DFT does, so DFT started from the undistorted crystal. Other minima weren't looked for, and one may be lower.", "The remaining notes are on the crystal's structure and ground state.", "The crystal lies 36 meV per atom above another structure of this formula, a measured one (COD 9012222) in space group Pbcn."]}, "run_times": {"this_property": ["The learned potential PET-OMat, relaxations of a supercell with a vacancy (89 atoms, 2 defect positions): 1.8 min on 16 vCPUs (Intel Xeon).", "r²SCAN relaxation in a fixed cell, 4 runs (8 k-points): from 77 s (90 atoms, 7 steps) to 2.7 min (89 atoms, spin-polarised, 7 steps) on 16 vCPUs (Intel Xeon), summing to 8.2 min.", "r²SCAN single point, 6 runs: from 52 s to 4.0 min (both of those: 89 atoms, 8 k-points, spin-polarised) on 16 vCPUs (Intel Xeon), summing to 12 min.", "r²SCAN single point, 2 runs (18 atoms): 11 s (40 k-points) and 17 s (90 k-points) on 4 vCPUs (Intel Xeon).", "Together these used 5.9 vCPU-hours.", "Its runs, timed or not, include those on the perfect crystal, but not any shared ones behind its element's energy."]}}